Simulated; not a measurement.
{"formula": "Ag2ZnSnS4", "space_group": "I-42m", "property": "band gap under pressure", "method": {"name": "r²SCAN, from cells of slightly less and more volume with the shape and atoms relaxed, at 0 K", "program": "dft", "known_error": "In our tests of r²SCAN on nine mostly stiff crystals without moments, the gap's dE/d ln V was on average 1.0 eV from the measured one and its dE/dP 7 meV per GPa, though a soft crystal's error per GPa can be many times that."}, "notes": ["The slopes leave out spin–orbit coupling, which can change them.", "The remaining notes are on the crystal's structure and ground state.", "A real form can lie above another if it is made at high pressure or temperature. DFT can also misrank two forms, as r²SCAN puts rutile above anatase, and hcp Co above bcc.", "r²SCAN puts Cu's and Ag's filled d levels too high, so such a compound's gap is typically 0.6 to 1.1 eV too narrow, and can close."], "caution": "The crystal's structure or ground state is in some doubt; see the notes after the results.", "structure": {"cell": {"a": 5.48, "c": 12.211}, "sites": [["Ag", "4d", 0, 0.5, 0.25], ["Zn", "2a", 0, 0, 0], ["Sn", "2b", 0, 0, 0.5], ["S", "8i", 0.2443, 0.2443, 0.1145]], "relaxed_in": "r²SCAN", "starting_structure": "a calculated one from the Materials Project"}, "values": {"gap_slope_with_pressure_meV_per_GPa": 23.7, "gap_slope_with_log_volume_eV": -1.46, "least_direct_gap_slope_with_log_volume_eV": -1.46, "hydrostatic_bulk_modulus_GPa": 61.7}, "ground_state": {"method": "r²SCAN", "program": "dft", "energy_above_hull_meV_per_atom": 20, "band_gap_eV": 0.67, "band_gap_with_spin_orbit_eV": 0.65, "magnetic_order": "none"}, "notes_on_the_results": {"notes": ["With 2% less and more volume (steps of 0.02 in ln V), and the shape and atoms relaxed, the pressure changes by +1.29 and −1.18 GPa, which is a bulk modulus of 61.7 GPa. Each 1% of volume changes a by 0.39% and c by 0.23%.", "The r²SCAN gap changes by +30 meV when squeezed and by −28 meV when stretched, so dE/d ln V is −1.46 eV and dE/dP is 23.7 meV per GPa.", "The gap stays direct, so the least direct gap has nearly the same slope.", "The remaining notes are on the crystal's structure and ground state.", "The crystal lies 20 meV per atom above another structure of this formula, one from Alexandria in space group I-4."]}, "run_times": {"this_property": ["r²SCAN relaxation in a fixed cell, 5 runs (8 atoms, 200 k-points): from 17 s (1 step) to 35 s (3 steps) on 4 vCPUs (Intel Xeon), summing to 2.3 min.", "r²SCAN single point with band energies, 3 runs (8 atoms, 147 k-points, bands at 40 k-points): 14 to 16 s each on 4 vCPUs (Intel Xeon), summing to 46 s.", "Together these used 12 vCPU-minutes."]}}